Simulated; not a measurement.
{"material": "amorphous SiO₂/largely crystalline HfO₂ with an oxide layer of 75% Ga and 25% Ti", "family": "dipole layers between amorphous silica and largely crystalline hafnia", "design": {"dopant": "Ga", "codopant": "Ti", "share": 25}, "added_cations_1e14_per_cm2": {"Ga": 5.44, "Ti": 1.81}, "method": "Learned potentials made this structure. NEP89 quenched the two films, and PET-MAD relaxed them, and then, with every mass set to 25 u, melted the middle of the stack at 5000 K, held it at 3200 K for 4.5 ps, cooled it to 1400 K in 9 ps and then to 100 K, and relaxed it. r²SCAN at 500 eV (PAW, Γ point, dipole correction) then relaxed it for up to 12 steps, towards 0.12 eV/Å. Atoms tagged 0 stayed where the potentials put them, and those tagged 2 moved as one body. The undoped stacks' and crystalline oxides' values were calculated beforehand in the DFT code, with the same PAW files. A threshold shift is the vacuum step of a blank, which is the same stack with a layer of HfO₂, less this stack's.", "check_against_measurements": "This method missed its check: for six elements, differences between mean shifts were 0.32 V off, where 0.25 was allowed and predicting no change gives 0.44. That supports a large change's direction, and not its size. The other quantities are unchecked. No measured shift was compared for Ga. Measured with Ti alone, in other stacks: about +0.25 V for 1 nm of its oxide (Maeng et al., Applied Physics Letters 96, 082905, 2010).", "limits": "There is no silicon channel, gate metal or fixed charge, and the layer was put at the interface by hand. The potentials have no explicit long-range electrostatics. PET-MAD's energies favour large dipoles more than r²SCAN's do, so it probably exaggerates differences between layers. The slab's free faces can set its gap. The melt's height is fixed by an assumed volume for each oxide, which the added thickness mostly repeats.", "note": "This is one small glass. Its step scatters from glass to glass by 0.6 to 1.2 V, depending on the layer, so only the mean of many is a prediction. A state's shares are as the DFT code divides it among the atoms, and another division would give other shares.", "zero_of_the_shifts": "The blank only adds HfO₂ to HfO₂, which should shift nothing, yet its vacuum step lies 0.26 ± 0.05 V from that of the stack with no layer, for an unknown cause. So the zero of these shifts is unsure by about that much, and those from the blank were mostly more negative than the measured ones.", "threshold_shift_of_all_cells_V": {"mean": 0.077, "standard_error": 0.066, "cells": 128, "mean_from_the_stack_with_no_layer": 0.342}, "r2SCAN": {"vacuum_step_hafnia_less_silica_eV": -2.098, "slab_gap_eV": 3.668, "highest_filled_state_shares": {"O": 0.95, "Si": 0.0, "Hf": 0.04, "Ga": 0.01, "Ti": 0.0}, "lowest_empty_state_shares": {"O": 0.2, "Si": 0.01, "Hf": 0.01, "Ga": 0.03, "Ti": 0.75}, "threshold_shift_V": 0.202, "largest_force_left_eV_per_angstrom": 0.107, "dopants": {"Ga": {"effective_coordination_number": 4.16, "oxygen_bond_angstrom": 1.87, "share_of_its_oxygens_on_Si": 0.5, "share_of_its_oxygens_on_Hf": 0.45}, "Ti": {"effective_coordination_number": 4.33, "oxygen_bond_angstrom": 1.861, "share_of_its_oxygens_on_Si": 0.5, "share_of_its_oxygens_on_Hf": 0.25}}, "Si_O_Si_bridges": 42, "oxygens_on_one_Si": 12, "O_O_bonds": 0}, "structure_from_the_learned_potentials": {"cell_angstrom": [10.5, 10.5, 29.0], "elements": "O O O O Si Si O Si Si Si Si O O Si O O O O Si O O O Si O O O Si Si O Si Si Si Si O O O O Si O O O Si O Si O O O O Si O O O O O O Si Si O Si O O O O O Si O O O O Si O O Hf O O O O O O O O O O O O O O Hf O Hf O Hf O O Hf O O O O O Hf Hf O Hf O O O O O Hf O Hf Hf Hf O Hf O Hf O Hf O O O O O O Hf Hf Hf O Hf O O O Hf Hf Hf O O O O Hf Hf O O O O O Ga O Ti O Ga Ga Ga O Ga O O O O Ga O Ti O", "tags": "111001101011111101001001001001000101011101111011100000110100111010100101112111121122211222112212121121212222222112221212121211122212112121121112111111111111111111111", "positions_angstrom": [[1.598, 4.044, 11.246], [0.143, 3.419, 13.384], [2.442, 4.795, 13.662], [1.158, 9.436, 7.479], [10.282, 9.322, 8.285], [7.61, 6.178, 12.422], [2.541, 2.33, 13.033], [3.871, 9.848, 6.793], [1.607, 3.72, 12.818], [7.702, 5.45, 6.744], [3.74, 0.246, 9.712], [4.266, 7.339, 11.182], [0.604, 6.744, 13.428], [8.265, 7.778, 14.978], [5.45, 8.8, 13.094], [8.292, 3.249, 15.289], [6.388, 6.367, 6.545], [9.85, 8.589, 11.947], [8.786, 3.986, 9.137], [4.925, 8.612, 6.623], [10.232, 4.549, 9.483], [4.45, 1.598, 9.114], [5.206, 7.167, 7.306], [0.075, 0.719, 11.938], [5.641, 7.363, 8.871], [8.546, 9.056, 5.705], [4.313, 8.82, 11.897], [4.771, 2.083, 7.601], [7.656, 3.997, 6.01], [1.141, 5.077, 10.086], [1.164, 9.407, 5.867], [3.706, 4.853, 8.201], [9.131, 0.048, 6.108], [4.714, 5.1, 9.531], [3.899, 6.18, 7.266], [8.112, 3.161, 10.394], [9.299, 10.493, 7.738], [7.747, 1.797, 11.167], [6.145, 1.615, 11.516], [6.133, 4.66, 16.546], [9.624, 7.906, 7.824], [9.804, 10.042, 11.184], [0.883, 6.554, 10.754], [6.306, 1.764, 13.138], [4.696, 9.866, 10.715], [0.422, 7.996, 5.459], [2.457, 0.691, 10.548], [6.608, 6.308, 11.147], [5.296, 6.497, 10.205], [3.931, 3.467, 7.369], [6.352, 2.299, 7.469], [4.395, 0.877, 6.558], [0.125, 0.099, 5.401], [2.744, 9.601, 5.608], [6.411, 0.49, 14.096], [3.688, 2.244, 14.25], [9.46, 7.758, 6.189], [8.378, 0.342, 10.839], [7.792, 2.586, 6.815], [8.871, 6.288, 5.968], [9.103, 6.033, 11.801], [7.092, 4.948, 13.325], [7.812, 7.448, 13.45], [8.246, 1.367, 5.826], [5.872, 9.515, 14.494], [8.867, 2.793, 8.026], [7.948, 2.163, 12.835], [2.251, 5.004, 8.9], [7.91, 5.144, 8.35], [10.396, 7.026, 12.001], [3.472, 9.816, 8.381], [0.016, 9.58, 9.817], [1.985, 2.447, 17.792], [3.29, 9.41, 19.938], [1.472, 9.485, 23.596], [5.884, 7.669, 17.56], [8.422, 7.731, 17.978], [3.449, 4.337, 17.85], [8.511, 4.271, 17.831], [6.715, 5.986, 23.599], [5.734, 9.601, 19.263], [3.21, 6.066, 19.913], [1.787, 7.734, 21.779], [9.53, 9.49, 23.546], [9.526, 5.994, 23.553], [7.072, 0.931, 17.44], [1.072, 4.022, 18.72], [5.567, 0.737, 23.167], [4.317, 4.244, 21.586], [8.159, 5.99, 22.077], [1.569, 10.076, 16.465], [4.656, 7.735, 19.409], [4.317, 0.737, 21.581], [7.042, 4.239, 21.783], [7.303, 6.006, 17.944], [7.041, 0.738, 21.783], [5.732, 5.851, 19.298], [4.273, 5.997, 23.544], [8.362, 5.956, 19.862], [0.197, 2.358, 16.949], [5.571, 4.238, 23.17], [4.65, 0.912, 19.446], [7.041, 7.738, 21.785], [4.558, 4.158, 19.555], [1.79, 0.737, 21.779], [9.569, 0.738, 21.593], [9.529, 2.488, 23.548], [6.716, 9.488, 23.599], [1.787, 4.241, 21.773], [2.905, 9.486, 22.063], [4.274, 9.489, 23.536], [9.833, 0.527, 19.533], [1.921, 9.567, 18.436], [0.324, 0.736, 23.174], [9.568, 4.241, 21.594], [5.566, 7.738, 23.171], [3.451, 0.809, 17.912], [0.325, 4.237, 23.174], [7.987, 6.376, 15.817], [0.322, 7.735, 23.177], [0.48, 9.377, 19.938], [1.471, 5.983, 23.597], [8.347, 9.529, 19.867], [1.472, 2.49, 23.59], [8.99, 2.387, 19.682], [3.185, 2.541, 19.925], [8.686, 2.133, 16.957], [2.907, 5.988, 22.066], [8.157, 9.488, 22.075], [4.274, 2.489, 23.535], [9.705, 4.322, 19.462], [6.715, 2.488, 23.594], [5.182, 2.764, 13.747], [0.831, 7.821, 18.073], [8.159, 2.488, 22.073], [9.81, 7.757, 19.463], [2.906, 2.49, 22.061], [5.72, 2.594, 19.364], [1.174, 0.993, 18.934], [9.569, 7.735, 21.593], [0.362, 6.055, 19.731], [1.82, 5.995, 18.295], [7.3, 9.52, 17.938], [4.316, 7.737, 21.583], [3.309, 7.751, 17.88], [9.667, 8.455, 15.293], [4.022, 6.053, 15.394], [9.24, 0.979, 15.212], [9.408, 2.347, 14.027], [1.153, 10.449, 14.075], [1.904, 6.262, 14.702], [4.672, 9.268, 15.566], [7.323, 4.778, 15.097], [10.34, 10.097, 15.708], [1.868, 0.417, 12.255], [2.548, 7.955, 15.089], [4.329, 4.475, 16.21], [3.769, 0.683, 14.449], [2.94, 9.33, 12.638], [7.123, 8.912, 15.415], [9.368, 10.456, 17.609], [4.336, 7.615, 16.296], [1.401, 5.678, 16.317], [2.603, 9.759, 14.828], [3.353, 2.99, 15.654]]}, "structure_after_r2SCAN": {"cell_angstrom": [10.5, 10.5, 29.0], "elements": "O O O O Si Si O Si Si Si Si O O Si O O O O Si O O O Si O O O Si Si O Si Si Si Si O O O O Si O O O Si O Si O O O O Si O O O O O O Si Si O Si O O O O O Si O O O O Si O O Hf O O O O O O O O O O O O O O Hf O Hf O Hf O O Hf O O O O O Hf Hf O Hf O O O O O Hf O Hf Hf Hf O Hf O Hf O Hf O O O O O O Hf Hf Hf O Hf O O O Hf Hf Hf O O O O Hf Hf O O O O O Ga O Ti O Ga Ga Ga O Ga O O O O Ga O Ti O", "tags": "111001101011111101001001001001000101011101111011100000110100111010100101112111121122211222112212121121212222222112221212121211122212112121121112111111111111111111111", "positions_angstrom": [[1.574, 3.978, 11.191], [0.151, 3.351, 13.348], [2.5, 4.669, 13.562], [1.158, 9.436, 7.479], [10.282, 9.322, 8.285], [7.618, 6.066, 12.332], [2.512, 2.209, 12.959], [3.871, 9.848, 6.793], [1.606, 3.615, 12.747], [7.702, 5.45, 6.744], [3.739, 0.242, 9.702], [4.248, 7.269, 11.134], [0.606, 6.645, 13.354], [8.277, 7.642, 14.87], [5.424, 8.701, 13.034], [8.324, 3.078, 15.162], [6.388, 6.367, 6.545], [9.817, 8.525, 11.907], [8.786, 3.986, 9.137], [4.925, 8.612, 6.623], [10.236, 4.535, 9.45], [4.45, 1.598, 9.114], [5.206, 7.167, 7.306], [0.019, 0.659, 11.947], [5.641, 7.363, 8.871], [8.546, 9.056, 5.705], [4.292, 8.747, 11.834], [4.771, 2.083, 7.601], [7.656, 3.997, 6.01], [1.137, 5.05, 10.061], [1.164, 9.407, 5.867], [3.706, 4.853, 8.201], [9.131, 0.048, 6.108], [4.729, 5.062, 9.503], [3.899, 6.18, 7.266], [8.117, 3.136, 10.381], [9.299, 10.493, 7.738], [7.737, 1.741, 11.086], [6.137, 1.557, 11.425], [6.177, 4.472, 16.408], [9.624, 7.906, 7.824], [9.767, 9.985, 11.155], [0.897, 6.533, 10.71], [6.308, 1.663, 13.048], [4.682, 9.838, 10.702], [0.422, 7.996, 5.459], [2.449, 0.678, 10.531], [6.612, 6.241, 11.084], [5.297, 6.455, 10.168], [3.931, 3.467, 7.369], [6.352, 2.299, 7.469], [4.395, 0.877, 6.558], [0.125, 0.099, 5.401], [2.744, 9.601, 5.608], [6.423, 0.383, 14.001], [3.683, 2.099, 14.138], [9.46, 7.758, 6.189], [8.358, 0.279, 10.757], [7.792, 2.586, 6.815], [8.871, 6.288, 5.968], [9.115, 5.956, 11.715], [7.124, 4.808, 13.204], [7.791, 7.336, 13.355], [8.246, 1.367, 5.826], [5.88, 9.418, 14.417], [8.867, 2.793, 8.026], [7.948, 2.051, 12.754], [2.251, 5.004, 8.9], [7.91, 5.144, 8.35], [10.389, 6.968, 11.939], [3.472, 9.816, 8.381], [0.042, 9.559, 9.817], [2.044, 2.252, 17.612], [3.379, 9.213, 19.768], [1.584, 9.287, 23.413], [5.946, 7.48, 17.398], [8.483, 7.545, 17.824], [3.519, 4.19, 17.692], [8.589, 4.093, 17.662], [6.826, 5.789, 23.416], [5.816, 9.406, 19.109], [3.295, 5.874, 19.748], [1.898, 7.537, 21.596], [9.642, 9.292, 23.363], [9.638, 5.796, 23.37], [7.087, 0.744, 17.304], [1.153, 3.824, 18.552], [5.679, 0.539, 22.984], [4.429, 4.046, 21.403], [8.271, 5.793, 21.894], [1.608, 9.903, 16.335], [4.74, 7.549, 19.24], [4.428, 0.54, 21.398], [7.154, 4.041, 21.6], [7.375, 5.821, 17.791], [7.153, 0.541, 21.6], [5.817, 5.668, 19.151], [4.384, 5.799, 23.361], [8.454, 5.765, 19.693], [0.248, 2.16, 16.79], [5.683, 4.041, 22.988], [4.76, 0.739, 19.247], [7.153, 7.541, 21.602], [4.645, 3.974, 19.373], [1.902, 0.539, 21.596], [9.681, 0.541, 21.41], [9.64, 2.291, 23.365], [6.827, 9.291, 23.416], [1.899, 4.043, 21.59], [3.016, 9.289, 21.88], [4.386, 9.292, 23.353], [9.915, 0.347, 19.351], [1.999, 9.373, 18.284], [0.436, 0.539, 22.991], [9.68, 4.043, 21.411], [5.678, 7.54, 22.988], [3.542, 0.621, 17.733], [0.437, 4.04, 22.991], [8.011, 6.224, 15.679], [0.434, 7.538, 22.994], [0.559, 9.195, 19.76], [1.583, 5.786, 23.414], [8.443, 9.343, 19.701], [1.583, 2.293, 23.407], [9.057, 2.2, 19.504], [3.29, 2.347, 19.739], [8.715, 1.959, 16.819], [3.019, 5.791, 21.882], [8.269, 9.291, 21.892], [4.386, 2.292, 23.352], [9.789, 4.131, 19.283], [6.827, 2.29, 23.412], [5.174, 2.649, 13.664], [0.908, 7.631, 17.91], [8.271, 2.29, 21.89], [9.892, 7.569, 19.284], [3.018, 2.292, 21.878], [5.818, 2.427, 19.188], [1.259, 0.805, 18.772], [9.681, 7.538, 21.41], [0.443, 5.86, 19.559], [1.9, 5.803, 18.14], [7.359, 9.338, 17.766], [4.428, 7.539, 21.4], [3.381, 7.556, 17.726], [9.682, 8.309, 15.165], [4.086, 5.893, 15.246], [9.243, 0.805, 15.065], [9.454, 2.175, 13.895], [1.158, 10.317, 14.001], [1.935, 6.125, 14.58], [4.7, 9.166, 15.513], [7.372, 4.61, 14.968], [10.372, 9.948, 15.569], [1.827, 0.315, 12.195], [2.63, 7.803, 14.966], [4.372, 4.309, 16.045], [3.788, 0.531, 14.284], [2.892, 9.208, 12.547], [7.142, 8.788, 15.319], [9.404, 10.292, 17.443], [4.406, 7.453, 16.14], [1.445, 5.503, 16.169], [2.637, 9.605, 14.707], [3.347, 2.81, 15.558]]}, "run_times": ["melt and quench of 2 cells with the learned potential PET-MAD, 64 runs (165 atoms): 2,139 to 5,651 s each on 4 vCPUs (AMD EPYC, Intel Xeon).", "r²SCAN relaxation, 128 runs (165 atoms): 107 to 778 s each on 16 vCPUs (AMD EPYC, Intel Xeon).", "HSE06 single point, 4 runs (165 atoms): 545 to 797 s each on 16 vCPUs (AMD EPYC)."]}